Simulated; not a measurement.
{"formula": "BeSiP2", "space_group": "I-42d", "property": "point defect", "of": {"defect": "As on Si's site"}, "method": {"name": "DD-RSH-CAM supercell at one k-point, with the atoms held where r²SCAN left them after a search in PBEsol, and corrected for its size", "program": "VASP 6.6.1, with our DFT code for the band gap and the permittivities, and pydefect 0.10.1 for the correction", "known_error": "Seventeen donors' levels were 0.19 eV from measured ones on average, but the six deeper than 0.1 eV were 0.4 off and the worst 1.7."}, "notes": ["Charges from +1 to −1 were calculated, in a supercell of 48 atoms whose images lie 9.6 Å apart. There, at one mean-value k-point, away from Γ, VASP relaxed ten defect structures with PBEsol, and then, with r²SCAN, the best at each charge that the defect held. A relaxation stops, often at its first step in the second functional, once it is predicted to gain under 4 meV more in the first or 8 meV in the second, and that gain is counted. One that runs out of steps may have up to 50 meV left. The size correction (after Kumagai and Oba) uses a static permittivity of 9.7 to 10.1 by axis.", "Only the nearest neighbours are listed, so longer bonds may be left out.", "The remaining notes are on the crystal's structure and ground state.", "The gap in r²SCAN is typically 20 to 30% too narrow, by our tests."], "values": {"host_band_gap_eV": 1.93, "stable_charges": [1, 0], "transition_levels": [{"charges": "+1/0", "above_valence_band_eV": 1.62, "below_conduction_band_eV": 0.32}]}, "structure": {"cell": {"a": 5.117, "c": 10.201}, "sites": [["Be", "4a", 0, 0, 0], ["Si", "4b", 0, 0, 0.5], ["P", "8d", 0.2367, 0.25, 0.125]], "relaxed_in": "r²SCAN", "starting_structure": "a calculated one from the Alexandria database"}, "ground_state": {"method": "r²SCAN", "program": "our DFT code", "energy_above_hull_meV_per_atom": 0, "magnetic_order": "none"}, "notes_on_the_results": {"notes": ["VASP then ran DD-RSH-CAM on three of the defect's structures and on the perfect cell, with the atoms held. Those are the states that were stable in r²SCAN or might become so, and the hybrid hasn't tested any other charge. The valence-band top is the perfect cell's highest level, moved by r²SCAN's step from its k-point to the true top, and the gap of 1.9 eV is DD-RSH-CAM's by our DFT code. DD-RSH-CAM's share of exact exchange falls from 100% at short range to 12% at long range, which is the inverse of the crystal's electronic permittivity, and is half way between at 0.4 Å.", "As the Fermi level rises through the gap, the defect's charge goes from +1 to 0. (+1/0) lies 1.62 eV above the valence-band top and 0.32 eV below the conduction-band bottom. No negative state was found to be stable in the gap (though the crossing (0/−1) lies only 0.09 eV inside the conduction band).", "Counting from the valence-band top, the study from r²SCAN's energies, in HSE06's gap of 1.9 eV, has (+1/0) at 1.50 eV. That puts (+1/0) 0.37 eV below HSE06's conduction-band bottom.", "At a charge of +1, it has 4 P at 2.32 Å, where Si had 4 P at 2.25 Å. At a charge of 0, with one unpaired electron and 77% of the atoms' spin on one As and four P, it has 4 P at 2.38 Å, where Si had 4 P at 2.25 Å."]}, "run_times": {"this_property": ["Our DFT code, r²SCAN DFPT permittivity and Born charges with their ground state (8 atoms, 200 k-points, 600-point k-mesh for the density and further k-points of its own for the field's response): 24 s on 16 vCPUs (AMD EPYC).", "Our DFT code, RPA@r²SCAN dielectric matrix at one q-point with its ground state (8 atoms, 9 k-points, 1,199 empty bands, 150 eV screening cutoff): 22 s on 16 vCPUs (Intel Xeon).", "Our DFT code, DD-RSH-CAM single point (8 atoms, 147 k-points): 3.6 min on 16 vCPUs (Intel Xeon).", "Our DFT code, DD-RSH-CAM's screened stand-in single point with band energies (8 atoms, 147 k-points, bands at 2 k-points): 8.7 min on 16 vCPUs (Intel Xeon).", "Our DFT code, r²SCAN single point (8 atoms, 75 k-points): 4 s on 4 vCPUs (Intel Xeon 6975P-C).", "Our DFT code, HSE06 single point with band energies (8 atoms, 147 k-points, bands at 2 k-points): 4.2 min on 16 vCPUs (Intel Xeon).", "Our DFT code, r²SCAN single point with band energies (8 atoms, 147 k-points, bands at 4 k-points): 6 s on 4 vCPUs (Intel Xeon).", "Our DFT code, r²SCAN DFPT Γ-point phonons, permittivity and Born charges with their ground state (8 atoms, 200 k-points, 600-point k-mesh for the density and further k-points of its own for the field's response): 17 s on 16 vCPUs (AMD EPYC).", "pydefect, finite-size charge corrections, 16 runs: 2 to 3 s each on 4 vCPUs (AMD EPYC), summing to 38 s.", "Its runs, timed or not, include those on the perfect crystal, and the semilocal search for the defect's structures."]}}